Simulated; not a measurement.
{"formula": "AgAl2O2(AsO4)", "space_group": "C2/c", "property": "elastic stiffness", "method": {"name": "r²SCAN, from the stresses under small strains with the atoms relaxed, at 0 K", "program": "dft", "known_error": "In our tests of r²SCAN on semiconductors and insulators without moments, the bulk modulus was typically 6% from the measured one (167 crystals), and the shear modulus 4%, mostly too high (57)."}, "notes": ["The remaining notes are on the crystal's structure and ground state.", "r²SCAN puts Cu's and Ag's filled d levels too high, so such a compound's gap is typically 0.8 to 1.5 eV too narrow, and can close."], "caution": "Some of these results are doubtful; see the notes after them.", "values": {"bulk_modulus_GPa": null, "shear_modulus_GPa": null, "young_modulus_GPa": null, "poisson_ratio": null, "elastically_stable": null, "elastic_constants_GPa": null, "density_g_per_cm3": 4.39}, "structure": {"cell": {"a": 8.638, "b": 11.005, "c": 5.808, "beta": 114.14}, "sites": [["Ag", "4e", 0, 0.1026, 0.25], ["Al", "8f", 0.1266, 0.426, 0.1594], ["As", "4e", 0, 0.8036, 0.25], ["O", "8f", 0.0926, 0.2744, 0.0193], ["O", "8f", 0.1196, 0.4504, 0.4594], ["O", "8f", 0.1376, 0.1006, 0.7024]], "relaxed_in": "r²SCAN", "starting_structure": "a calculated one from the Alexandria database"}, "ground_state": {"method": "r²SCAN", "program": "dft", "energy_above_hull_meV_per_atom": 70, "magnetic_order": "none"}, "notes_on_the_results": {"notes": ["A strain of about 1% moves atoms by up to 0.39 Å, too far for the stresses to be taken as linear in it, so there are no reliable elastic constants. The crystal is very soft along that motion, or unstable. Atoms of the site Ag move furthest, one of them roughly along a, under the strain ε₂ = −1%, ε₄ = +1.5% (x along a and y in the plane of a and b).", "A linear fit to the stresses all the same gives, in GPa, C₁₁ = 235, C₁₂ = 80.1, C₁₃ = 74.7, C₂₂ = 108, C₂₃ = 86.3, C₃₃ = 156, C₄₄ = 6.4, C₅₅ = 52.8, C₆₆ = 38.0, C₁₅ = −25.1, C₂₅ = −7.3, C₃₅ = −12.4, C₄₆ = 25.3 (atoms relaxed under strains of about 1%, x along a and y in the plane of a and b). By those the crystal would be mechanically unstable, but such a fit can't show that it is. These numbers may be far off, and don't count as results."]}, "run_times": {"this_property": ["r²SCAN relaxation in a fixed cell for the elastic constants, 8 runs (20 atoms, 80 k-points): from 15 s (5 steps) to 38 s (10 steps) on 16 vCPUs, summing to 3.4 min."]}}